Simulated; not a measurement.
{"formula": "MgO", "space_group": "Fm-3m", "property": "a dopant's or impurity's charge states, levels and formation energy", "of": {"defect": "V on Mg's site"}, "series": ["Guests on Mg's site in MgO (Fm-3m)", "V on Mg's site in different crystals"], "results": {"r²SCAN": {"method": {"name": "r²SCAN supercell at one k-point, searched from several starting structures in PBEsol, corrected for its size, and set against HSE06's band edges, with the energies of the states that are stable or nearly so from a larger supercell of 160 atoms", "program": "VASP 6.6.1 for the supercells and the alignment of the band edges, and our DFT code for the host's permittivities, gap in HSE06 and competing phases, with our own scripts for the search, the relaxations and the size correction", "known_error": "As it's run here, against 45 measured levels of 3d metals on a site (19 in Si or Ge), this method was 0.21 eV off on average, or 17% of the gap (101% at worst), and mostly too high, where guessing mid-gap is 24% off. Any that it didn't find in the gap (8) count as at its edge. That missed our pass mark, since it often mistook the change from one guest to another. As it's run here, 30 levels of 3d metals were 0.19 eV from measured ones on average, or 22% of their mean depth, and mostly too high. Any that it didn't find in the gap (1) count as at its edge. The tests of the method as it's run here weren't blind: the calculation, and our rules for which values count, were refined after results on those cases had been seen, though nothing was fitted to them. With earlier builds and no larger supercell, a blind test passed our mark on 28 levels of Ti to Cu, nearly all in tetrahedral semiconductors, whose depths were 0.18 eV from measured ones on average (21% of the mean depth), though both in gaps of over 3.5 eV were 0.8 eV too high. Formation energies were checked only for 8 interstitial 3d metals in Si, and were 0.43 eV (16%) from measured ones on average, and mostly too low.", "formation_energies": "They are VASP's, all lowered by 0.20 eV, which is our DFT code's difference from it on single points at a charge of +1, each with its own elements. That is because VASP's PAW files here are lighter."}, "values": {"host_band_gap_in_HSE06_eV": 6.54, "stable_charges": [3, 2, 1, 0], "transition_levels": [{"charges": "+3/+2", "above_valence_band_eV": 1.01, "below_conduction_band_eV": 5.53}, {"charges": "+2/+1", "above_valence_band_eV": 2.1, "below_conduction_band_eV": 4.44}, {"charges": "+1/0", "above_valence_band_eV": 3.76, "below_conduction_band_eV": 2.78}], "formation_energy_with_fermi_level_at_valence_band_top_eV": {"+3": -6.7, "+2": -5.69, "+1": -3.6, "0": 0.16}, "formation_energy_with_fermi_level_in_mid_gap_eV": -0.33, "growth_for_these_energies": {"favours_the_defect": "most", "chemical_potentials_from_elements_at_0_K_eV": {"V": -0.08, "Mg": -1.49}, "in_equilibrium_with": ["solid V₇O₃ from the Materials Project", "solid V₄O₅ from our own calculations"]}, "unpaired_electrons": {"+3": 0, "+2": 1, "+1": 2, "0": 3}, "capture_of_a_carrier": {"charge_before": 0, "captures": "hole", "zero_phonon_line_eV": 3.76, "relaxation_energy_eV": 1.27, "mean_phonon_energy_meV": 75, "huang_rhys_factor": 17.0, "classical_barrier_to_nonradiative_capture_eV": 1.21, "emission_peak_if_radiative_eV": 2.48, "emission_width_at_300_K_eV": 0.77}}, "bader_charges": {"method": "Bader's partition of r²SCAN's density in our DFT code, on VASP's structures and spins, in units of e. They are usually much smaller than formal charges.", "by_the_cell's_charge": {"+3": {"guest": 2.37, "atom_that_it_replaces": 1.74, "nearest_neighbours": [{"element": "O", "count": 6, "mean_charge": -1.46, "in_the_perfect_crystal": -1.74}]}, "+2": {"guest": 2.18, "atom_that_it_replaces": 1.74, "nearest_neighbours": [{"element": "O", "count": 6, "mean_charge": -1.55, "in_the_perfect_crystal": -1.74}]}, "+1": {"guest": 1.87, "atom_that_it_replaces": 1.74, "nearest_neighbours": [{"element": "O", "count": 6, "mean_charge": -1.63, "in_the_perfect_crystal": -1.74}]}, "0": {"guest": 1.42, "atom_that_it_replaces": 1.74, "nearest_neighbours": [{"element": "O", "count": 6, "mean_charge": -1.69, "in_the_perfect_crystal": -1.74}]}}}, "second_code": {"method": "Our DFT code repeated the stable states in r²SCAN as single points on VASP's structures and spins, with its own PAW files and its own energies of the elements. It then searched each for a lower electronic state, with the spin free and the atoms held. The structures, the band edges, any change in a larger supercell and any hydrogen-like estimate are taken from the first calculation, so those aren't checked.", "levels_above_valence_band": {"(+3/+2)": {"VASP_eV": 1.01, "dft_eV": 1.05, "difference_as_percent_of_the_gap": 0.5}, "(+2/+1)": {"VASP_eV": 2.1, "dft_eV": 2.15, "difference_as_percent_of_the_gap": 0.9}, "(+1/0)": {"VASP_eV": 3.76, "dft_eV": 3.83, "difference_as_percent_of_the_gap": 1.1}}, "formation_energy_from_the_elements_in_mid_gap": {"dft_eV": 1.08, "difference_as_percent": -15.7}, "search_by_charge": {"+3": "It found no state more than 0.05 eV lower.", "+2": "It found no state more than 0.05 eV lower.", "+1": "It found no state more than 0.05 eV lower.", "0": "It found no state more than 0.05 eV lower."}}, "g0w0": {"method": "Our DFT code ran G₀W₀ from r²SCAN, without spin–orbit coupling, on the host's own cell, with a k-mesh of 5×5×5, and on the defect's closed shells, with the supercell's 78 sites and one k-point. A closed shell's quasiparticle gives the level with the atoms held, and our own code corrects that for the cell's size, taking its charge as a point. VASP's energy of the relaxation that follows is added where an electron leaves, and subtracted where one arrives. A level that takes several electrons at once is the mean of its steps. These levels weren't converged in the cell's size or checked against measurements, and a d or f level can depend strongly on the functional from which G₀W₀ starts.", "host's_gap_eV": 8.15, "levels": {"(+3/+2)": {"r²SCAN's_level_as_percent_of_HSE06's_gap": 15, "doubt": "Our DFT code warned of this quasiparticle, or it mixes several of r²SCAN's orbitals.", "G₀W₀'s_level_above_its_valence_band_eV": 1.36, "as_percent_of_its_gap": 17, "steps": [{"from_charge": 3, "to_charge": 2, "G₀W₀'s_level_with_the_atoms_held_eV": 2.22, "r²SCAN's_relaxation_energy_eV": 1.01, "change_in_a_larger_supercell_eV": 0.16}]}}}}, "HSE06": {"method": {"name": "HSE06 supercell at one k-point, with the atoms relaxed from where r²SCAN left them after a search in PBEsol, and corrected for its size, with r²SCAN's changes of energy in a larger supercell of 160 atoms", "program": "Our DFT code, after the semilocal runs in VASP 6.6.1, with our own scripts for the search, the relaxations and the size correction", "known_error": "As it's run here, against 45 measured levels of 3d metals on a site (19 in Si or Ge), this method was 0.18 eV off on average, or 16% of the gap (101% at worst), where guessing mid-gap is 24% off. Any that it didn't find in the gap (7) count as at its edge. That missed our pass mark, since it often mistook the change from one guest to another. As it's run here, 30 levels of 3d metals were 0.18 eV from measured ones on average, or 21% of their mean depth. Any that it didn't find in the gap (5) count as at its edge. The tests of the method as it's run here weren't blind: the calculation, and our rules for which values count, were refined after results on those cases had been seen, though nothing was fitted to them."}, "values": {"host_band_gap_eV": 6.54, "stable_charges": [3, 2, 1, 0], "transition_levels": [{"charges": "+3/+2", "above_valence_band_eV": 0.45, "below_conduction_band_eV": 6.09}, {"charges": "+2/+1", "above_valence_band_eV": 1.79, "below_conduction_band_eV": 4.75}, {"charges": "+1/0", "above_valence_band_eV": 3.69, "below_conduction_band_eV": 2.85}], "capture_of_a_carrier": {"charge_before": 0, "captures": "hole", "zero_phonon_line_eV": 3.69, "relaxation_energy_eV": 1.24, "mean_phonon_energy_meV": 77, "huang_rhys_factor": 16.1, "classical_barrier_to_nonradiative_capture_eV": 1.2, "emission_peak_if_radiative_eV": 2.45, "emission_width_at_300_K_eV": 0.77}}}, "DD-RSH-CAM": {"method": {"name": "DD-RSH-CAM supercell at one k-point, with the atoms relaxed from where r²SCAN left them after a search in PBEsol, and corrected for its size, with r²SCAN's changes of energy in a larger supercell of 160 atoms", "program": "Our DFT code, after the semilocal runs in VASP 6.6.1, with our own scripts for the search, the relaxations and the size correction", "known_error": "As it's run here, against 42 measured levels of 3d metals on a site (19 in Si or Ge), this method was 0.23 eV off on average, or 19% of the gap (89% at worst), where guessing mid-gap is 24% off. Any that it didn't find in the gap (7) count as at its edge. That missed our pass mark, since it often mistook the change from one guest to another. It gave no value for 3 more. As it's run here, 27 levels of 3d metals were 0.44 eV from measured ones on average, or 51% of their mean depth. We count that as a miss. Any that it didn't find in the gap (7) count as at its edge. It gave no value for 3 more, which may be the harder ones. The tests of the method as it's run here weren't blind: the calculation, and our rules for which values count, were refined after results on those cases had been seen, though nothing was fitted to them."}, "values": {"host_band_gap_eV": 8.53, "stable_charges": [3, 2, 1, 0], "transition_levels": [{"charges": "+3/+2", "above_valence_band_eV": 0.88, "below_conduction_band_eV": 7.65}, {"charges": "+2/+1", "above_valence_band_eV": 2.48, "below_conduction_band_eV": 6.05}, {"charges": "+1/0", "above_valence_band_eV": 4.93, "below_conduction_band_eV": 3.59}], "capture_of_a_carrier": {"charge_before": 0, "captures": "hole", "zero_phonon_line_eV": 4.93, "relaxation_energy_eV": 1.38, "mean_phonon_energy_meV": 78, "huang_rhys_factor": 17.6, "classical_barrier_to_nonradiative_capture_eV": 2.29, "emission_peak_if_radiative_eV": 3.55, "emission_width_at_300_K_eV": 0.81}}}}, "formation_energy_from_the_elements_in_mid_gap": {"about": "The guest comes from its element at 0 K, and any atom that it replaces returns to its own, so no compound limits their chemical potentials. The Fermi level is in the middle of HSE06's gap, and each method has its own lowest charge there. The elements have r²SCAN's structures and magnetic orders in each method, but for weak moments and moves worth under 0.05 eV, and any change that r²SCAN found in a larger supercell is added in each. Unless it's noted otherwise, the r²SCAN and rev-vdW-DF2 values are VASP's, shifted by our DFT code's difference from it on single points in r²SCAN. The HSE06 value comes from the same code and supercells as its levels, with no dispersion forces. The rev-vdW-DF2 value comes from single points in VASP on r²SCAN's structures and spins, at each charge within 0.5 eV of the lowest in r²SCAN. HSE06's and rev-vdW-DF2's formation energies haven't been checked against measurements. HSE06's value rests on elemental V, and a hybrid is poorly suited to a metal with partly filled d bands. The shift of VASP's values is 0.20 eV downwards.", "r²SCAN": {"program": "VASP, shifted towards our DFT code", "charge": 1, "energy_eV": 1.08}, "HSE06": {"program": "our DFT code", "charge": 1, "energy_eV": 0.24, "by_charge_with_fermi_level_at_valence_band_top_eV": {"+3": -5.27, "+2": -4.82, "+1": -3.03, "0": 0.66}}, "rev-vdW-DF2": {"program": "VASP, shifted towards our DFT code", "charge": 1, "energy_eV": 1.74}, "agreement": {"on_the_sign": "they agree", "spread_eV": 1.5, "spread_as_percent_of_the_mean_size": 147}}, "explaining_quantities": {"about": "These are for the first supercell, and the charges that came out stable, except those whose energy is only an estimate. Each functional relaxes from the last one's structure, and stops once it's predicted to gain under 8 meV more (16 in r²SCAN, after its first step), so distances may be a few hundredths of an Å off its own minimum, or still the last one's. One k-point can split bonds that should be equal, by as much as 6% for a soft centre in a narrow gap, and so a splitting of that size doesn't show a real distortion. A guest's move off its site may be false too. Orbitals are Kohn–Sham ones at the supercell's one k-point, which misses the band edges, and count from that functional's own valence-band top with no correction for the cell's charge, so they aren't transition levels. The nearest atoms needn't all be bonded.", "host_band_edges_on_r²SCAN's_structure_with_the_mean_potentials_aligned": {"r²SCAN": {"valence_band_top_eV": 0.0, "conduction_band_bottom_eV": 5.66}, "HSE06": {"valence_band_top_eV": -0.84, "conduction_band_bottom_eV": 5.7}}, "host_static_permittivity_in_r²SCAN_principal_values": [9.8, 9.8, 9.8], "r²SCAN": {"moments_and_shares": "within VASP's atomic spheres", "nearest_atoms_of_the_replaced_atom_Å": {"O": [2.1, 2.1, 2.1, 2.1, 2.1, 2.1]}, "by_charge": {"+3": {"no_atom_moved_in_this_functional": true, "nearest_atoms_Å": {"O": [1.91, 1.91, 1.91, 1.91, 1.91, 1.91]}, "guest_off_its_site_Å": 0.0, "largest_move_of_a_host_atom_Å": 0.19, "the_cell's_moment_μB": 0, "highest_filled_orbital": {"eV": -0.35, "percent_on_the_guest": 0}, "lowest_empty_orbital": {"eV": 1.2, "percent_on_the_guest": 81}}, "+2": {"no_atom_moved_in_this_functional": true, "nearest_atoms_Å": {"O": [1.91, 1.92, 2.0, 2.0, 2.01, 2.01]}, "guest_off_its_site_Å": 0.0, "largest_move_of_a_host_atom_Å": 0.19, "the_cell's_moment_μB": 1, "moment_on_the_guest_μB": 0.97, "highest_filled_orbital": {"eV": 0.94, "percent_on_the_guest": 79}, "lowest_empty_orbital": {"eV": 1.84, "percent_on_the_guest": 84}}, "+1": {"nearest_atoms_Å": {"O": [2.03, 2.04, 2.04, 2.04, 2.11, 2.11]}, "guest_off_its_site_Å": 0.0, "largest_move_of_a_host_atom_Å": 0.07, "the_cell's_moment_μB": 2, "moment_on_the_guest_μB": 1.83, "highest_filled_orbital": {"eV": 1.88, "percent_on_the_guest": 86}, "lowest_empty_orbital": {"eV": 2.9, "percent_on_the_guest": 89}}, "0": {"nearest_atoms_Å": {"O": [2.15, 2.15, 2.15, 2.15, 2.15, 2.15]}, "guest_off_its_site_Å": 0.0, "largest_move_of_a_host_atom_Å": 0.05, "the_cell's_moment_μB": 3, "moment_on_the_guest_μB": 2.6, "highest_filled_orbital": {"eV": 3.42, "percent_on_the_guest": 90}, "lowest_empty_orbital": {"eV": 6.32, "percent_on_the_guest": 4}}}}, "HSE06": {"moments_and_shares": "Hirshfeld's and Voronoi's, in our DFT code", "nearest_atoms_of_the_replaced_atom_Å": {"O": [2.1, 2.1, 2.1, 2.1, 2.1, 2.1]}, "by_charge": {"+3": {"nearest_atoms_Å": {"O": [1.89, 1.89, 1.89, 1.89, 1.89, 1.89]}, "guest_off_its_site_Å": 0.0, "largest_move_of_a_host_atom_Å": 0.21, "the_cell's_moment_μB": 0, "highest_filled_orbital": {"eV": -0.36, "percent_on_the_guest": 0}, "lowest_empty_orbital": {"eV": 2.59, "percent_on_the_guest": 73}}, "+2": {"nearest_atoms_Å": {"O": [1.9, 1.9, 1.99, 1.99, 1.99, 1.99]}, "guest_off_its_site_Å": 0.0, "largest_move_of_a_host_atom_Å": 0.21, "the_cell's_moment_μB": 1, "moment_on_the_guest_μB": 0.92, "highest_filled_orbital": {"eV": 0.22, "percent_on_the_guest": 57}, "lowest_empty_orbital": {"eV": 3.46, "percent_on_the_guest": 76}}, "+1": {"nearest_atoms_Å": {"O": [2.03, 2.03, 2.03, 2.03, 2.07, 2.07]}, "guest_off_its_site_Å": 0.0, "largest_move_of_a_host_atom_Å": 0.08, "the_cell's_moment_μB": 2, "moment_on_the_guest_μB": 1.77, "highest_filled_orbital": {"eV": 1.36, "percent_on_the_guest": 73}, "lowest_empty_orbital": {"eV": 4.76, "percent_on_the_guest": 79}}, "0": {"nearest_atoms_Å": {"O": [2.14, 2.14, 2.14, 2.14, 2.14, 2.14]}, "guest_off_its_site_Å": 0.0, "largest_move_of_a_host_atom_Å": 0.03, "the_cell's_moment_μB": 3, "moment_on_the_guest_μB": 2.56, "highest_filled_orbital": {"eV": 3.2, "percent_on_the_guest": 80}, "lowest_empty_orbital": {"eV": 7.24, "percent_on_the_guest": 1}}}}, "DD-RSH-CAM": {"moments_and_shares": "Hirshfeld's and Voronoi's, in our DFT code", "nearest_atoms_of_the_replaced_atom_Å": {"O": [2.1, 2.1, 2.1, 2.1, 2.1, 2.1]}, "by_charge": {"+3": {"nearest_atoms_Å": {"O": [1.87, 1.86, 1.87, 1.87, 1.87, 1.87]}, "guest_off_its_site_Å": 0.0, "largest_move_of_a_host_atom_Å": 0.24, "the_cell's_moment_μB": 0, "highest_filled_orbital": {"eV": -0.37, "percent_on_the_guest": 0}, "lowest_empty_orbital": {"eV": 5.09, "percent_on_the_guest": 74}}, "+2": {"nearest_atoms_Å": {"O": [1.88, 1.88, 1.98, 1.98, 1.98, 1.98]}, "guest_off_its_site_Å": 0.0, "largest_move_of_a_host_atom_Å": 0.22, "the_cell's_moment_μB": 1, "moment_on_the_guest_μB": 0.94, "highest_filled_orbital": {"eV": -0.3, "percent_on_the_guest": 0}, "lowest_empty_orbital": {"eV": 6.16, "percent_on_the_guest": 77}}, "+1": {"nearest_atoms_Å": {"O": [2.03, 2.03, 2.04, 2.03, 2.05, 2.05]}, "guest_off_its_site_Å": 0.0, "largest_move_of_a_host_atom_Å": 0.07, "the_cell's_moment_μB": 2, "moment_on_the_guest_μB": 1.8, "highest_filled_orbital": {"eV": 0.26, "percent_on_the_guest": 54}, "lowest_empty_orbital": {"eV": 7.77, "percent_on_the_guest": 78}}, "0": {"nearest_atoms_Å": {"O": [2.14, 2.14, 2.14, 2.14, 2.14, 2.14]}, "guest_off_its_site_Å": 0.0, "largest_move_of_a_host_atom_Å": 0.04, "the_cell's_moment_μB": 3, "moment_on_the_guest_μB": 2.61, "highest_filled_orbital": {"eV": 2.58, "percent_on_the_guest": 80}, "lowest_empty_orbital": {"eV": 9.29, "percent_on_the_guest": 1}}}}}, "structure": {"host": {"relaxed_in": "r²SCAN", "relaxed_by": "our DFT code", "cell": {"a": 4.204}, "sites": [["Mg", "4a", 0, 0, 0], ["O", "4b", 0.5, 0.5, 0.5]], "starting_structure": "a measured one from the Crystallography Open Database"}, "defect_in_r²SCAN": {"supercell_vectors_Å": [[-6.306, 4.204, 6.306], [-6.306, -6.306, 4.204], [6.306, 4.204, 6.306]], "the_16_nearest_atoms_from_the_guest_by_charge_Å": {"+3": [["O", 0.0, 0.0, 1.91], ["O", 0.0, 1.91, 0.0], ["O", 1.91, 0.0, 0.0], ["O", -1.91, 0.0, 0.0], ["O", 0.0, -1.91, 0.0], ["O", 0.0, 0.0, -1.91], ["Mg", 0.0, 2.14, -2.14], ["Mg", 0.0, 2.14, 2.14], ["Mg", 0.0, -2.14, -2.15], ["Mg", 0.0, -2.15, 2.14], ["Mg", 2.14, 2.15, 0.0], ["Mg", 2.14, -2.15, 0.0], ["Mg", 2.15, 0.0, 2.15], ["Mg", 2.14, 0.0, -2.15], ["Mg", -2.15, 0.0, 2.14], ["Mg", -2.15, -2.15, 0.0]], "+2": [["O", 0.0, 0.0, -1.91], ["O", 0.0, 0.0, 1.92], ["O", 0.0, -2.0, 0.0], ["O", 0.0, 2.0, 0.0], ["O", -2.01, 0.0, 0.0], ["O", 2.01, 0.0, 0.0], ["Mg", -2.13, 2.13, 0.0], ["Mg", 2.13, 2.13, 0.0], ["Mg", 2.13, -2.13, 0.0], ["Mg", -2.13, -2.13, 0.0], ["Mg", 0.0, 2.14, 2.12], ["Mg", 0.0, -2.14, -2.12], ["Mg", 0.0, 2.15, -2.12], ["Mg", 0.0, -2.15, 2.12], ["Mg", -2.15, 0.0, 2.12], ["Mg", -2.15, 0.0, -2.12]], "+1": [["O", -2.03, 0.0, 0.0], ["O", 2.04, 0.0, 0.0], ["O", 0.0, 0.0, 2.04], ["O", 0.0, 0.0, -2.04], ["O", 0.0, 2.11, 0.0], ["O", 0.0, -2.11, 0.0], ["Mg", 0.0, -2.12, -2.11], ["Mg", 0.0, -2.13, 2.11], ["Mg", -2.11, -2.13, 0.0], ["Mg", 2.11, -2.13, 0.0], ["Mg", 0.0, 2.13, -2.11], ["Mg", 0.0, 2.13, 2.11], ["Mg", -2.11, 2.13, 0.0], ["Mg", 2.11, 2.13, 0.0], ["Mg", -2.13, 0.0, -2.13], ["Mg", -2.13, 0.0, 2.13]], "0": [["O", 0.0, 2.15, 0.0], ["O", 2.15, 0.0, 0.0], ["O", 0.0, -2.15, 0.0], ["O", 0.0, 0.0, 2.15], ["O", 0.0, 0.0, -2.15], ["O", -2.15, 0.0, 0.0], ["Mg", 0.0, 2.11, -2.1], ["Mg", -2.1, 0.0, -2.1], ["Mg", 0.0, -2.1, -2.11], ["Mg", 0.0, -2.11, 2.1], ["Mg", -2.1, 0.0, 2.11], ["Mg", 2.11, -2.1, 0.0], ["Mg", 0.0, 2.1, 2.11], ["Mg", -2.1, 2.11, 0.0], ["Mg", -2.1, -2.11, 0.0], ["Mg", 2.11, 2.11, 0.0]]}}}, "notes": {"on all the methods": ["Charges from +3 to −1 were calculated, in a supercell of 78 atoms whose images lie 9.9 Å apart. There, at one mean-value k-point, away from Γ, VASP relaxed 39 defect structures with PBEsol, and then, with r²SCAN, the best at each charge that the defect held. A relaxation stops, often at its first step in the second functional, once it is predicted to gain under 4 meV more in the first or 8 meV in the second (16 after its first step), and that gain is counted. One that runs out of steps may have up to 50 meV left. The size correction (after Kumagai and Oba) uses a static permittivity of 9.8. Of the structures in PBEsol, 16 began from random distortions, at charges of +3, +2, +1 and 0. Where PBEsol left other forms near the best there, the lowest few were relaxed in r²SCAN too. That stage found no clearly lower state that is counted.", "Only the nearest neighbours are listed, so longer bonds may be left out.", "Every value leaves out spin–orbit coupling, which in r²SCAN hardly changes the host's gap.", "The host was relaxed with its symmetry kept. On a coarser k-mesh that both codes took, VASP's gap with the supercell's PAW files differs from our DFT code's in HSE06 by −0.033 eV (−0.5%), and in DD-RSH-CAM by −0.105 eV (−1.2%). The conduction-band bottom is set by our DFT code's gap, so depths below it from VASP's cells would change by as much against VASP's own.", "DD-RSH-CAM's share of exact exchange comes from the electronic permittivity in r²SCAN, and wasn't made self-consistent. Fitted to the screening in the random-phase approximation on r²SCAN's bands, its inverse range is 1.47 Å⁻¹.", "The search can still miss a lower structure. In 91 settled defects of a random sample, twelve further random starting structures at each charge that they held lowered the least energy at some Fermi level by over 0.1 eV in 11, in r²SCAN's first supercell. The median of those falls was 0.4 eV (17% of the gap), and the largest 1.9 eV. Counting unstable charges too, 27 of 424 states fell by over 0.1 eV. This record's values include no such further random structures.", "To scale any error here, 0.1 eV is 1.5% of this crystal's gap in HSE06. The tests and other runs of ours that the methods' notes cite mostly used earlier builds of the programs."], "on r²SCAN": ["Aligned by the mean electrostatic potential, HSE06's valence-band top lies 0.84 eV below r²SCAN's, and its conduction-band bottom 0.04 eV above r²SCAN's, whose gap is 5.66 eV with the supercell's settings. Unless it is said below, a deep level stays put while those edges move, so its depth changes by that edge's shift.", "With r²SCAN, VASP also relaxed the states that are stable or nearly so in a larger supercell, of 160 atoms whose images lie 12.6 Å apart, and corrected them likewise. That changed their energies by −0.24 eV at +3, −0.08 eV at +2, −0.01 eV at +1 and 0.00 eV at 0. The results include those changes, while the structures and the relaxation that follows a capture are the first cell's. Any other charge takes the change of the nearest one that was repeated. Counting from the valence-band top, the first cell alone gave (+3/+2) at 0.86 eV; (+2/+1) at 2.03 eV; (+1/0) at 3.75 eV. A still larger cell might move (+3/+2) by up to as much again, either way.", "At a charge of +3, it has 6 O at 1.91 Å, where Mg had 6 O at 2.10 Å. At a charge of +2, with one unpaired electron and 89% of the atoms' spin on one V, it has 6 O at 1.91 to 2.01 Å, where Mg had 6 O at 2.10 Å. At a charge of +1, with two unpaired electrons and 97% of the atoms' spin on one V, it has 6 O at 2.03 to 2.11 Å, where Mg had 6 O at 2.10 Å. At a charge of 0, with three unpaired electrons and 97% of the atoms' spin on one V, it has 6 O at 2.15 Å, where Mg had 6 O at 2.10 Å.", "At a charge of 0 the defect can capture a hole from the valence-band top, which frees 3.76 eV. The atoms then move, by 1.1 amu^½ Å in mass-weighted distance, and give 1.27 eV to phonons, so the emission peaks at 2.48 eV. Of that relaxation, 0.51 eV is the correction for the cell's size, mostly for the ions' polarisation beyond it. The motion and its forces are only those within the cell. By the forces that set off that motion, the phonons' mean energy is 75 meV, and so the Huang–Rhys factor is 17. That makes the band 0.73 eV wide at half its height in the cold, and 0.77 eV at 300 K. The two states' parabolas cross 1.2 eV up, which is the classical barrier to capture without light. Any error in HSE06's gap passes into these energies. Stiff modes rule the phonons' mean energy, so the Huang–Rhys factor is a lower bound. This isn't the light of a transition within V's own d or f shells, which wasn't calculated. The hole is taken from its band's edge, though by this method it first traps itself in this crystal, by 0.33 eV, which would lower the zero-phonon line by as much. In our tests of an earlier version of this method in GaN, emission peaks were 0.15 to 0.9 eV too low, or 4 to 26% of its gap.", "Where V has a partly filled d or f shell, its levels are less sure, since r²SCAN misplaces such a shell.", "No formation energy is given at a charge of −1, where the spin that lay lowest in PBEsol had some of its charge in a band, so that the one that was kept may be an excited state.", "O₂ is taken as no richer than at 1000 K and 1 bar, and all else is at 0 K. With the Fermi level less than 3.60 eV above the valence-band top its energy is below zero, so it would form until it had pushed the Fermi level back.", "The size correction reaches 2.3 eV in the first supercell, so the energy at a charge of +3 is less sure. HSE06 often makes so wide a gap too narrow, by a few tenths of an eV or, in the widest, by over 2 eV, so levels may lie further from one edge or both than is given, and one just inside the true gap may be missed. The edges' error also passes into the formation energies of charged states, and of those with a shallow or localised carrier.", "The chemical potentials rest on energies at 0 K in r²SCAN, by our DFT code, of the elements, the host and any competing phases, each relaxed within its symmetry and searched for lower magnetic states in small cells. Those phases were picked from lists of known and predicted crystals by earlier calculations and learned potentials' estimates, so one may have been missed. Unmeasured cells that seem to be only the host with a little of the guest weren't counted.", "The potentials depend on a compound of which our lists have no measured structure. If it isn't really so stable, the defect would usually cost less."], "on HSE06": ["Our DFT code then relaxed the perfect cell and six of the defect's structures in HSE06, on the same lattice. The perfect cell's atoms hardly moved. The valence-band top is the perfect cell's highest level, moved by HSE06's step from its k-point to the true top, and the gap of 6.5 eV is HSE06's by our DFT code.", "At each structure's end our DFT code searched for a lower electronic state, with the net spin free. The atoms were held in that search, so it can miss a state that is lower only once they have moved. At a charge of −1 it found a state 1.13 eV lower, with a net moment of 4.0 μB, which isn't counted, since a carrier is in a band or a wide orbital there, which gains too much by exchange with itself in so small a cell.", "With r²SCAN, VASP also relaxed the states that are stable or nearly so in a larger supercell, of 160 atoms whose images lie 12.6 Å apart, and corrected them likewise. That changed their energies by −0.24 eV at +3, −0.08 eV at +2, −0.01 eV at +1 and 0.00 eV at 0. HSE06 wasn't run in that cell, and its energies at those charges are given the same changes. A still larger cell might move a level by up to as much again, either way. Any other charge takes the change of the nearest one that was repeated.", "As the Fermi level rises through the gap, the defect's charge goes from +3 to +2, then +1, then 0. (+3/+2) lies 0.45 eV above the valence-band top and 6.09 eV below the conduction-band bottom. (+2/+1) lies 1.79 eV above the valence-band top and 4.75 eV below the conduction-band bottom. (+1/0) lies 3.69 eV above the valence-band top and 2.85 eV below the conduction-band bottom. No negative state was found to be stable in the gap.", "Counting from the valence-band top, the study from r²SCAN's energies, in the same gap, has (+3/+2) at 1.01 eV; (+2/+1) at 2.10 eV; (+1/0) at 3.76 eV.", "At a charge of +3, it has 6 O at 1.89 Å, where Mg had 6 O at 2.10 Å. At a charge of +2, with one unpaired electron and 86% of the atoms' spin on one V, it has 6 O at 1.90 to 1.99 Å, where Mg had 6 O at 2.10 Å. At a charge of +1, with two unpaired electrons and 89% of the atoms' spin on one V, it has 6 O at 2.03 to 2.07 Å, where Mg had 6 O at 2.10 Å. At a charge of 0, with three unpaired electrons and 86% of the atoms' spin on one V, it has 6 O at 2.14 Å, where Mg had 6 O at 2.10 Å.", "The defect's own relaxation in HSE06 gained 0.05 eV at +3, 0.02 eV at +2, 0.03 eV at +1, 0.01 eV at 0 and 0.02 eV at −1.", "At a charge of 0 the defect can capture a hole from the valence-band top, which frees 3.69 eV. The atoms then move, by 1.1 amu^½ Å in mass-weighted distance, and give 1.24 eV to phonons, so the emission peaks at 2.45 eV. Of that relaxation, 0.51 eV is the correction for the cell's size, mostly for the ions' polarisation beyond it. The motion and its forces are only those within the cell. By the forces that set off that motion, the phonons' mean energy is 77 meV, and so the Huang–Rhys factor is 16. That makes the band 0.73 eV wide at half its height in the cold, and 0.77 eV at 300 K. The two states' parabolas cross 1.2 eV up, which is the classical barrier to capture without light. Any error in HSE06's gap passes into these energies. Stiff modes rule the phonons' mean energy, so the Huang–Rhys factor is a lower bound. This isn't the light of a transition within V's own d or f shells, which wasn't calculated. This hybrid's light, as it's calculated here, wasn't checked against measurement.", "Where V has a partly filled d or f shell, its levels are less sure, since its starting structures and spins come from semilocal functionals, and a hybrid too can misplace such a shell.", "HSE06 often makes so wide a gap too narrow, by a few tenths of an eV or, in the widest, by over 2 eV, so levels may lie further from one edge or both than is given, and one just inside the true gap may be missed."], "on DD-RSH-CAM": ["Our DFT code then relaxed the perfect cell and six of the defect's structures in DD-RSH-CAM, on the same lattice. The perfect cell's atoms hardly moved. The valence-band top is the perfect cell's highest level, moved by DD-RSH-CAM's step from its k-point to the true top, and the gap of 8.5 eV is DD-RSH-CAM's by our DFT code. DD-RSH-CAM's share of exact exchange falls from 100% at short range to 33% at long range, which is the inverse of the crystal's electronic permittivity, and is half way between at 0.3 Å.", "At each structure's end our DFT code searched for a lower electronic state, with the net spin free. The atoms were held in that search, so it can miss a state that is lower only once they have moved. At a charge of −1 the state that counts is that search's, with four unpaired electrons, and lies 1.41 eV below the state with no net spin from which the search began, which is part of its gain on relaxing.", "With r²SCAN, VASP also relaxed the states that are stable or nearly so in a larger supercell, of 160 atoms whose images lie 12.6 Å apart, and corrected them likewise. That changed their energies by −0.24 eV at +3, −0.08 eV at +2, −0.01 eV at +1 and 0.00 eV at 0. DD-RSH-CAM wasn't run in that cell, and its energies at those charges are given the same changes. A still larger cell might move a level by up to as much again, either way. Any other charge takes the change of the nearest one that was repeated.", "As the Fermi level rises through the gap, the defect's charge goes from +3 to +2, then +1, then 0. (+3/+2) lies 0.88 eV above the valence-band top and 7.65 eV below the conduction-band bottom. (+2/+1) lies 2.48 eV above the valence-band top and 6.05 eV below the conduction-band bottom. (+1/0) lies 4.93 eV above the valence-band top and 3.59 eV below the conduction-band bottom. No negative state was found to be stable in the gap.", "Counting from the valence-band top, the study from r²SCAN's energies, in HSE06's gap of 6.5 eV, has (+3/+2) at 1.01 eV; (+2/+1) at 2.10 eV; (+1/0) at 3.76 eV. That puts (+3/+2) 5.53 eV, (+2/+1) 4.44 eV and (+1/0) 2.78 eV below HSE06's conduction-band bottom.", "At a charge of +3, it has 6 O at 1.87 Å, where Mg had 6 O at 2.10 Å. At a charge of +2, with one unpaired electron and 86% of the atoms' spin on one V, it has 6 O at 1.88 to 1.98 Å, where Mg had 6 O at 2.10 Å. At a charge of +1, with two unpaired electrons and 90% of the atoms' spin on one V, it has 6 O at 2.04 Å, where Mg had 6 O at 2.10 Å. At a charge of 0, with three unpaired electrons and 88% of the atoms' spin on one V, it has 6 O at 2.14 Å, where Mg had 6 O at 2.10 Å.", "The defect's own relaxation in DD-RSH-CAM gained 0.20 eV at +3, 0.08 eV at +2, 0.07 eV at +1, 0.01 eV at 0 and 1.43 eV at −1.", "At a charge of 0 the defect can capture a hole from the valence-band top, which frees 4.93 eV. The atoms then move, by 1.1 amu^½ Å in mass-weighted distance, and give 1.38 eV to phonons, so the emission peaks at 3.55 eV. Of that relaxation, 0.53 eV is the correction for the cell's size, mostly for the ions' polarisation beyond it. The motion and its forces are only those within the cell. By the forces that set off that motion, the phonons' mean energy is 78 meV, and so the Huang–Rhys factor is 18. That makes the band 0.77 eV wide at half its height in the cold, and 0.81 eV at 300 K. The two states' parabolas cross 2.3 eV up, which is the classical barrier to capture without light. Any error in DD-RSH-CAM's gap passes into these energies. Stiff modes rule the phonons' mean energy, so the Huang–Rhys factor is a lower bound. This isn't the light of a transition within V's own d or f shells, which wasn't calculated. This hybrid's light, as it's calculated here, wasn't checked against measurement.", "Where V has a partly filled d or f shell, its levels are less sure, since its starting structures and spins come from semilocal functionals, and a hybrid too can misplace such a shell.", "In our tests on oxides of Zn, Cd or main-group metals, DD-RSH-CAM's gap was usually wider than the measured one, in nine of them by 0.7 eV on average. So this gap may be too wide, and levels may lie nearer one edge or both than is given."]}, "run_times": ["HSE06 single point, with a search for lower states, in our DFT code, 2 runs (78 atoms): 170 to 763 s each on 8 vCPUs (AMD EPYC).", "HSE06 relaxation, with a search for lower states, in our DFT code, 7 runs (78 atoms): 87 to 3,215 s each on 8 vCPUs (AMD EPYC, Intel Xeon).", "HSE06 band edges of the host in our DFT code (2 atoms): 5 s on 16 vCPUs (AMD EPYC).", "DD-RSH-CAM single point, with a search for lower states, in our DFT code, 2 runs (78 atoms): 275 to 1,111 s each on 8 vCPUs (AMD EPYC).", "DD-RSH-CAM relaxation, with a search for lower states, in our DFT code, 7 runs (78 atoms): 150 to 3,692 s each on 8 vCPUs (AMD EPYC, Intel Xeon).", "DD-RSH-CAM band edges of the host in our DFT code (2 atoms): 6 s on 16 vCPUs (AMD EPYC).", "HSE06 single point of a reference in our DFT code, 2 runs (1 to 2 atoms): 21 to 24 s each on 8 vCPUs (AMD EPYC).", "r²SCAN single point, with a search for lower states, in our DFT code, 5 runs (78 atoms): 38 to 114 s each on 8 vCPUs (AMD EPYC, Intel Xeon).", "r²SCAN single point of a reference in our DFT code, 2 runs (1 to 2 atoms): 3 to 4 s each on 8 vCPUs (AMD EPYC).", "G₀W₀ of the host in our DFT code (2 atoms): 4 s on 32 vCPUs (AMD EPYC).", "G₀W₀ of a doped supercell in our DFT code (78 atoms): 36 s on 16 vCPUs (AMD EPYC)."]}